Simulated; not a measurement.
{"formula": "K3AsSe4", "space_group": "Pnma", "property": "band gap", "method": {"name": "HSE06, without phonons or spin–orbit coupling, but for the values that name the coupling", "program": "dft", "known_error": "In our tests on 150 semiconductors to which it gave 1 to 4 eV, HSE06 missed the measured gap by 0.3 eV on average, and was up to about 1 eV too narrow in ionic ones."}, "caution": "The crystal's structure or ground state is in some doubt; see the notes after the results.", "values": {"band_gap_eV": 2.23, "gap_type": "direct", "valence_top_at": "Γ", "conduction_bottom_at": "Γ", "least_direct_gap_eV": 2.23, "band_gap_with_spin_orbit_eV": 2.22}, "structure": {"cell": {"a": 9.366, "b": 10.914, "c": 9.734}, "sites": [["K", "4c", 0.1403, 0.25, 0.0861], ["K", "8d", 0.0627, 0.5449, 0.3057], ["As", "4c", 0.2216, 0.25, 0.5244], ["Se", "4c", 0.0031, 0.25, 0.4074], ["Se", "4c", 0.1797, 0.25, 0.7588], ["Se", "8d", 0.1513, 0.5738, 0.9689]], "relaxed_in": "r²SCAN+rVV10", "starting_structure": "a calculated one from the Materials Project"}, "ground_state": {"method": "r²SCAN+rVV10", "program": "dft", "energy_above_hull_meV_per_atom": 0, "band_gap_eV": 1.6, "magnetic_order": "none"}, "notes_on_the_results": {"notes": ["The gap with spin–orbit coupling is HSE06's, less the 0.01 eV that the coupling takes from the gap in r²SCAN on this structure.", "The remaining notes are on the crystal's structure and ground state.", "Learned potentials relaxed some other structures of this formula and put them higher, and DFT didn't calculate them, so one may still be lower."]}, "run_times": {"this_property": ["HSE06 single point with band energies (32 atoms, 8 k-points, bands at 5 k-points): 45 s on 32 vCPUs (AMD EPYC).", "r²SCAN single point, 2 runs (32 atoms): 15 s (3×3×3 k-mesh) and 15 s (54 k-points) on 16 vCPUs (AMD EPYC).", "r²SCAN single point with band energies, 2 runs (32 atoms, 3×3×3 k-mesh): 18 s (bands at 14 k-points) and 33 s (bands at 46 k-points) on 16 vCPUs (AMD EPYC).", "r²SCAN+SOC single point with band energies (32 atoms, 3×3×3 k-mesh, with a search for the band edges over many further k-points): 69 s on 16 vCPUs (AMD EPYC).", "Together these used 64 vCPU-minutes.", "Of these, the runs added for a study of the band edges with spin–orbit coupling (methods run: r²SCAN, r²SCAN+SOC) used 40 vCPU-minutes.", "A calculation may also rest on runs that weren't added for it."]}}